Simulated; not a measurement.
{"formula": "TiSnCl6", "space_group": "C2/m", "property": "relaxed structure and formation energy", "method": {"name": "r²SCAN+rVV10", "program": "dft", "known_error": "On layered crystals in our tests, it missed measured formation enthalpies by 0.08 eV per atom and volumes by 1.9% on average. Its competing phases and elements may have used any of our builds. Put on one zero, their energies agreed within 0.13 meV per atom in nine of ten, but about one magnetic run in fifty ended in another state."}, "notes": ["The values with spin–orbit coupling rest on a further run, with no atom moved. All the others leave it out.", "The hull is built from a list of measured and predicted phases of these elements, in the same method. Most of those were relaxed by a learned potential and then loosely by DFT, which in a few left the potential's cell as it was.", "In our tests the cohesive energies of 22 transition metals missed by 0.4 eV per atom on average, and a compound carries its elements' errors in proportion.", "A label such as Cl1 counts that element's sites, in the structure's order.", "Our list of phases has no other structure of this formula, so none was compared."], "caution": "Some of these results are doubtful; see the notes after them.", "structure": {"cell": {"a": 6.49, "b": 10.482, "c": 6.333, "beta": 105.82}, "sites": [["Ti", "2a", 0, 0, 0], ["Sn", "2d", 0, 0.5, 0.5], ["Cl", "4i", 0.2476, 0, 0.7911], ["Cl", "8j", 0.2009, 0.1591, 0.229]], "relaxed_in": "r²SCAN+rVV10", "before_relaxation": {"source": "a calculated one from the Alexandria database", "space_group": "C2/m", "cell": {"a": 6.526, "b": 11.994, "c": 6.489, "beta": 106.02}, "sites": [["Ti", "2a", 0, 0, 0], ["Sn", "2d", 0, 0.5, 0.5], ["Cl", "4i", 0.2347, 0, 0.7809], ["Cl", "8j", 0.2091, 0.1399, 0.2188]]}}, "values": {"formation_energy_eV_per_atom": -1.598, "energy_above_hull_meV_per_atom": 45, "cohesive_energy_eV_per_atom": 3.63, "band_gap_eV": 1.04, "gap_is_direct": false, "least_direct_gap_eV": 1.08, "density_g_per_cm3": 3.04, "volume_Å3_per_atom": 25.91, "magnetic_order": "none", "formation_energy_with_spin_orbit_eV_per_atom": -1.594, "band_gap_with_spin_orbit_eV": 1.02, "least_direct_gap_with_spin_orbit_eV": 1.06, "dimensions_of_bonding": 2, "is_polar": false, "nearest_neighbours_Å": {"Ti–Cl": 2.34, "Sn–Cl": 2.77}, "neighbours": {"Ti": "6 Cl (2 at 2.34 and 4 at 2.36 Å) [TiCl₆ octahedron]", "Sn": "6 Cl (4 at 2.77 and 2 at 2.78 Å) [SnCl₆ octahedron, angles 74 to 106°]", "Cl1": "1 Ti at 2.34 Å and 1 Sn at 2.78 Å (Ti–Cl–Sn 173°)", "Cl2": "1 Ti at 2.36 Å and 1 Sn at 2.77 Å (Ti–Cl–Sn 98°)"}, "shortest_distances_of_other_pairs_Å": {"Ti–Sn": 3.87}, "lowest_mixture_of_other_formulas": [{"formula": "TiCl4", "space_group": "C2/c", "share_of_atoms": 0.625, "formation_energy_eV_per_atom": -1.897, "structure_is_by_analogy": true}, {"formula": "SnCl2", "space_group": "Pnma", "share_of_atoms": 0.375, "formation_energy_eV_per_atom": -1.218, "structure_is_from": "the Materials Project"}], "energy_above_that_mixture_meV_per_atom": 45}, "notes_on_the_results": {"notes": ["DFT reaches this structure both by itself and after a learned potential has taken the relaxation's first steps. No distortion of lower symmetry was looked for, except any that an order of spins or orbitals brings, so the crystal may be unstable against one.", "Through its 6 Cl, Ti shares edges with 2 Sn, and corners with 2 Sn. Through its 6 Cl, Sn shares edges with 2 Ti, and corners with 2 Ti.", "The strongest bonds, judged by their lengths, form layers, and the shortest contact between those is Cl–Cl at 3.59 Å.", "The formation energy is relative to ω-Ti (lower in r²SCAN+rVV10 than its usual form), grey Sn and Cl₂ molecules.", "The TiCl₄ in the mixture lies 12 meV per atom below a measured form, which is in space group P2_1/c (COD 2201249).", "No moments survive from a start with parallel spins.", "The band gap is indirect, from the zone-boundary point k = (0.5, 0.5, 0) to the zone-boundary point k = (0, 1, 0.5). The least direct gap lies at the zone-boundary point k = (0.5, 0.5, 0). Here k is in the reciprocal axes of the conventional cell.", "At its size, the gap in r²SCAN+rVV10 is typically 20 to 40% too narrow, by our tests, and can be under half the real one."]}, "run_times": {"relaxation_and_ground_state": ["The learned potential PET-MAD, first guess at the structure, which DFT may not use (8 atoms): 12 s on 4 vCPUs (AMD EPYC).", "r²SCAN+rVV10 single point, 3 runs (8 atoms): from 12 s (30 k-points) to 15 s (36 k-points, spin-polarised) on 4 vCPUs (Intel Xeon), summing to 42 s.", "r²SCAN+rVV10 relaxation, 3 runs (8 atoms): from 14 s (48 k-points, 7 steps) to 26 s (30 k-points, 5 steps) on 4 vCPUs (Intel Xeon), summing to 55 s.", "r²SCAN+rVV10 relaxation (8 atoms, 192 k-points, 5 steps): 15 s on 16 vCPUs (Intel Xeon).", "r²SCAN+rVV10 single point with band energies (8 atoms, 45 k-points, bands at 85 k-points): 4 s on 16 vCPUs (Intel Xeon).", "r²SCAN+rVV10 single point with band energies (8 atoms, 45 k-points, bands at 38 k-points): 11 s on 4 vCPUs (Intel Xeon).", "r²SCAN+rVV10+SOC single point with band energies (8 atoms, 30 k-points, bands at 9 k-points): 14 s on 16 vCPUs (Intel Xeon).", "Together these used 17 vCPU-minutes."]}}